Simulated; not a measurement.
{"material": "amorphous SiO₂/largely crystalline HfO₂ with an oxide layer of 75% Mo and 25% In", "family": "dipole layers between amorphous silica and largely crystalline hafnia", "design": {"dopant": "Mo", "codopant": "In", "share": 25}, "added_cations_1e14_per_cm2": {"In": 1.81, "Mo": 5.44}, "method": "Learned potentials made this structure. NEP89 quenched the two films, and PET-MAD relaxed them, and then, with every mass set to 25 u, melted the middle of the stack at 5000 K, held it at 3200 K for 4.5 ps, cooled it to 1400 K in 9 ps and then to 100 K, and relaxed it. r²SCAN at 500 eV (PAW, Γ point, dipole correction) then relaxed it for up to 12 steps, towards 0.12 eV/Å. Atoms tagged 0 stayed where the potentials put them, and those tagged 2 moved as one body. The undoped stacks' and crystalline oxides' values were calculated beforehand in the DFT code, with the same PAW files. A threshold shift is the vacuum step of a blank, which is the same stack with a layer of HfO₂, less this stack's.", "check_against_measurements": "This method missed its check: for six elements, differences between mean shifts were 0.32 V off, where 0.25 was allowed and predicting no change gives 0.44. That supports a large change's direction, and not its size. The other quantities are unchecked. No measured shift was compared for In. No measured shift was compared for Mo.", "limits": "There is no silicon channel, gate metal or fixed charge, and the layer was put at the interface by hand. The potentials have no explicit long-range electrostatics. PET-MAD's energies favour large dipoles more than r²SCAN's do, so it probably exaggerates differences between layers. The slab's free faces can set its gap. The melt's height is fixed by an assumed volume for each oxide, which the added thickness mostly repeats.", "note": "This is one small glass. Its step scatters from glass to glass by 0.6 to 1.2 V, depending on the layer, so only the mean of many is a prediction. A state's shares are as the DFT code divides it among the atoms, and another division would give other shares.", "zero_of_the_shifts": "The blank only adds HfO₂ to HfO₂, which should shift nothing, yet its vacuum step lies 0.26 ± 0.05 V from that of the stack with no layer, for an unknown cause. So the zero of these shifts is unsure by about that much, and those from the blank were mostly more negative than the measured ones.", "threshold_shift_of_all_cells_V": {"mean": -0.289, "standard_error": 0.073, "cells": 125, "mean_from_the_stack_with_no_layer": -0.028}, "r2SCAN": {"vacuum_step_hafnia_less_silica_eV": -0.713, "slab_gap_eV": 1.739, "highest_filled_state_shares": {"O": 0.94, "Si": 0.0, "Hf": 0.06, "In": 0.0, "Mo": 0.0}, "lowest_empty_state_shares": {"O": 0.36, "Si": 0.01, "Hf": 0.02, "In": 0.0, "Mo": 0.61}, "threshold_shift_V": -0.237, "largest_force_left_eV_per_angstrom": 0.115, "dopants": {"In": {"effective_coordination_number": 4.28, "oxygen_bond_angstrom": 2.098, "share_of_its_oxygens_on_Si": 0.33, "share_of_its_oxygens_on_Hf": 0.22}, "Mo": {"effective_coordination_number": 3.93, "oxygen_bond_angstrom": 1.783, "share_of_its_oxygens_on_Si": 0.09, "share_of_its_oxygens_on_Hf": 0.43}}, "Si_O_Si_bridges": 46, "oxygens_on_one_Si": 4, "O_O_bonds": 0}, "structure_from_the_learned_potentials": {"cell_angstrom": [10.5, 10.5, 30.0], "elements": "O O O O Si O O Si O O O Si O O Si O O Si O O O O O O O O O O Si O Si O Si O O Si O Si O O O O Si O Si O O Si O O Si Si Si O O Si O O O O O Si Si O Si Si O Si Si Si O O O O O O O O O O Hf Hf Hf Hf Hf O Hf O O Hf Hf O O O O O O O O Hf O O O Hf Hf O Hf O O Hf Hf O Hf O O Hf O O O O O O Hf O O Hf Hf Hf O O Hf Hf Hf O Hf O O O O O O O O O In O O In O O O Mo Mo O O O O O O O O Mo O O Mo O O O Mo Mo O O O", "tags": "01000010101100001000110010110110011101110110101010101000111111100011011021212121222121112212122222112212122111122221211112211211211122221111122111111111111111111111111111111", "positions_angstrom": [[1.927, 1.31, 7.476], [6.666, 0.313, 11.501], [3.949, 4.829, 5.705], [0.362, 1.265, 5.355], [1.901, 1.433, 5.843], [4.692, 8.739, 5.221], [7.667, 8.631, 12.532], [2.369, 4.428, 5.835], [0.36, 10.256, 14.118], [0.579, 6.617, 7.279], [0.863, 6.24, 11.758], [5.097, 5.705, 12.423], [9.398, 4.539, 7.056], [5.057, 4.369, 7.906], [8.849, 8.543, 5.901], [2.846, 0.21, 5.329], [0.793, 9.277, 11.743], [0.757, 1.27, 8.592], [10.086, 7.746, 5.179], [2.122, 8.178, 5.7], [9.189, 0.303, 12.102], [8.879, 5.35, 11.367], [7.41, 8.107, 5.268], [7.438, 3.297, 8.281], [5.219, 2.786, 9.914], [5.612, 6.641, 6.514], [4.9, 7.893, 9.341], [2.475, 8.188, 10.139], [5.364, 5.053, 6.475], [0.333, 3.776, 11.765], [4.36, 2.88, 11.292], [6.166, 9.104, 7.339], [8.04, 3.655, 6.804], [2.79, 3.205, 11.084], [0.14, 5.106, 9.401], [8.88, 8.235, 9.104], [9.86, 1.13, 7.788], [0.225, 0.071, 12.51], [4.363, 1.324, 11.773], [0.747, 2.413, 9.687], [2.357, 2.89, 5.281], [8.316, 9.493, 9.976], [7.534, 5.958, 10.728], [6.804, 4.389, 5.994], [1.299, 2.628, 11.196], [1.598, 4.3, 7.29], [4.041, 6.465, 11.417], [5.981, 8.136, 6.031], [1.147, 1.349, 12.162], [1.528, 5.65, 5.08], [5.136, 0.074, 11.08], [9.491, 1.085, 6.201], [6.078, 3.796, 9.01], [8.904, 10.156, 5.749], [3.611, 9.394, 7.527], [0.962, 7.053, 5.762], [4.945, 4.086, 12.219], [10.416, 8.027, 9.583], [7.964, 7.007, 9.601], [1.065, 10.382, 9.398], [6.572, 4.937, 9.99], [7.963, 9.858, 11.558], [3.968, 7.896, 10.682], [8.875, 8.168, 7.475], [4.966, 9.235, 8.418], [0.256, 5.11, 7.794], [2.303, 7.79, 13.611], [10.418, 5.13, 10.995], [3.306, 9.262, 5.927], [1.08, 8.972, 10.176], [5.05, 10.49, 9.442], [8.444, 2.309, 5.981], [2.575, 6.626, 24.858], [2.466, 0.272, 21.287], [2.571, 1.376, 24.861], [4.28, 5.59, 19.309], [6.073, 9.066, 24.916], [7.363, 6.136, 18.915], [4.32, 1.416, 22.906], [2.454, 8.053, 21.052], [9.574, 5.254, 23.386], [4.323, 2.669, 24.49], [0.824, 7.918, 24.488], [0.057, 1.723, 17.707], [7.822, 7.919, 24.488], [8.843, 2.281, 16.596], [0.748, 6.802, 20.794], [10.453, 10.333, 16.808], [7.822, 1.418, 22.906], [0.823, 2.668, 24.489], [0.827, 1.773, 20.842], [2.574, 9.066, 24.92], [8.923, 1.089, 18.913], [0.825, 4.14, 23.1], [0.819, 1.417, 22.904], [2.573, 3.817, 24.918], [9.572, 6.623, 24.858], [7.82, 6.668, 22.904], [4.347, 3.123, 19.254], [2.565, 9.587, 19.641], [6.071, 6.625, 24.858], [9.573, 3.814, 24.912], [0.912, 0.428, 19.182], [2.575, 0.004, 23.391], [9.685, 9.55, 19.435], [6.073, 1.376, 24.861], [6.073, 5.255, 23.387], [9.592, 0.232, 21.197], [9.492, 5.714, 21.235], [7.848, 7.075, 20.832], [4.415, 1.744, 20.807], [7.823, 9.391, 23.1], [6.073, 0.005, 23.391], [9.574, 9.063, 24.912], [6.074, 3.816, 24.915], [8.069, 1.832, 20.849], [4.321, 6.666, 22.901], [9.694, 8.125, 20.868], [6.158, 5.542, 21.213], [4.125, 8.318, 19.242], [7.814, 3.275, 19.251], [4.323, 4.139, 23.101], [4.323, 7.917, 24.488], [0.678, 7.733, 15.833], [9.432, 5.493, 17.015], [7.823, 2.669, 24.489], [5.85, 9.508, 19.536], [5.96, 4.369, 19.565], [4.323, 9.389, 23.102], [2.537, 5.464, 21.247], [2.612, 4.246, 19.517], [4.206, 6.942, 20.799], [9.575, 0.004, 23.389], [0.827, 9.391, 23.102], [2.573, 5.254, 23.388], [7.822, 4.141, 23.099], [6.161, 0.33, 21.148], [6.495, 0.877, 17.995], [6.154, 2.864, 20.983], [0.941, 8.374, 18.98], [8.439, 9.228, 15.199], [9.573, 1.372, 24.861], [0.822, 6.665, 22.904], [2.568, 2.822, 21.012], [6.523, 7.76, 13.992], [5.947, 8.698, 17.555], [1.208, 5.194, 14.561], [1.56, 6.916, 17.496], [4.219, 0.336, 19.418], [6.595, 6.307, 11.999], [9.993, 7.67, 13.727], [10.119, 9.22, 15.454], [2.07, 3.883, 15.602], [6.308, 3.627, 17.314], [7.282, 6.79, 15.797], [3.484, 7.085, 16.676], [3.431, 3.327, 14.796], [5.008, 8.926, 15.003], [2.507, 4.581, 17.161], [5.945, 8.039, 20.983], [3.179, 9.776, 17.178], [0.972, 6.782, 13.528], [9.12, 8.149, 17.56], [1.202, 5.755, 19.103], [4.397, 8.631, 16.646], [0.971, 2.961, 18.969], [9.674, 2.823, 21.214], [5.054, 6.271, 13.908], [8.207, 6.649, 17.299], [7.42, 2.324, 17.7], [1.073, 2.461, 16.04], [4.516, 9.144, 11.61], [7.788, 8.928, 19.605]]}, "structure_after_r2SCAN": {"cell_angstrom": [10.5, 10.5, 30.0], "elements": "O O O O Si O O Si O O O Si O O Si O O Si O O O O O O O O O O Si O Si O Si O O Si O Si O O O O Si O Si O O Si O O Si Si Si O O Si O O O O O Si Si O Si Si O Si Si Si O O O O O O O O O O Hf Hf Hf Hf Hf O Hf O O Hf Hf O O O O O O O O Hf O O O Hf Hf O Hf O O Hf Hf O Hf O O Hf O O O O O O Hf O O Hf Hf Hf O O Hf Hf Hf O Hf O O O O O O O O O In O O In O O O Mo Mo O O O O O O O O Mo O O Mo O O O Mo Mo O O O", "tags": "01000010101100001000110010110110011101110110101010101000111111100011011021212121222121112212122222112212122111122221211112211211211122221111122111111111111111111111111111111", "positions_angstrom": [[1.927, 1.31, 7.476], [6.662, 0.367, 11.481], [3.949, 4.829, 5.705], [0.362, 1.265, 5.355], [1.901, 1.433, 5.843], [4.692, 8.739, 5.221], [7.743, 8.675, 12.425], [2.369, 4.428, 5.835], [0.404, 10.439, 14.096], [0.579, 6.617, 7.279], [0.846, 6.347, 11.806], [5.058, 5.736, 12.397], [9.398, 4.539, 7.056], [5.057, 4.369, 7.906], [8.849, 8.543, 5.901], [2.846, 0.21, 5.329], [0.688, 9.356, 11.738], [0.757, 1.27, 8.592], [10.086, 7.746, 5.179], [2.122, 8.178, 5.7], [9.168, 0.442, 12.094], [8.887, 5.488, 11.351], [7.41, 8.107, 5.268], [7.438, 3.297, 8.281], [5.253, 2.802, 9.912], [5.612, 6.641, 6.514], [4.866, 7.898, 9.335], [2.448, 8.252, 10.186], [5.364, 5.053, 6.475], [0.344, 3.869, 11.726], [4.357, 2.907, 11.261], [6.166, 9.104, 7.339], [8.04, 3.655, 6.804], [2.798, 3.259, 11.02], [0.144, 5.167, 9.403], [8.867, 8.303, 9.1], [9.86, 1.13, 7.788], [0.206, 0.196, 12.494], [4.341, 1.35, 11.743], [0.733, 2.458, 9.64], [2.357, 2.89, 5.281], [8.365, 9.618, 9.923], [7.522, 6.039, 10.713], [6.804, 4.389, 5.994], [1.29, 2.718, 11.138], [1.598, 4.3, 7.29], [4.005, 6.476, 11.38], [5.981, 8.136, 6.031], [1.155, 1.436, 12.096], [1.528, 5.65, 5.08], [5.138, 0.1, 11.068], [9.491, 1.085, 6.201], [6.095, 3.823, 9.01], [8.904, 10.156, 5.749], [3.611, 9.394, 7.527], [0.962, 7.053, 5.762], [4.945, 4.123, 12.171], [10.395, 8.048, 9.591], [7.885, 7.133, 9.608], [1.062, 10.402, 9.402], [6.613, 4.976, 9.964], [7.993, 9.957, 11.508], [3.945, 7.926, 10.684], [8.875, 8.168, 7.475], [4.966, 9.235, 8.418], [0.256, 5.11, 7.794], [2.439, 8.089, 13.282], [10.431, 5.25, 11.006], [3.306, 9.262, 5.927], [1.039, 9.009, 10.197], [5.054, 10.497, 9.432], [8.444, 2.309, 5.981], [3.066, 7.07, 24.602], [2.979, 0.717, 21.02], [3.061, 1.821, 24.605], [4.745, 5.992, 19.086], [6.563, 9.51, 24.661], [7.796, 6.447, 18.644], [4.81, 1.86, 22.651], [2.956, 8.482, 20.785], [10.064, 5.699, 23.13], [4.814, 3.113, 24.235], [1.315, 8.362, 24.232], [0.542, 2.022, 17.464], [8.312, 8.363, 24.232], [9.325, 2.534, 16.351], [1.229, 7.237, 20.543], [10.586, 10.45, 16.835], [8.313, 1.863, 22.65], [1.314, 3.112, 24.233], [1.296, 2.209, 20.589], [3.064, 9.511, 24.664], [9.415, 1.568, 18.732], [1.315, 4.584, 22.844], [1.31, 1.862, 22.649], [3.064, 4.262, 24.662], [10.062, 7.067, 24.603], [8.311, 7.112, 22.648], [4.798, 3.514, 18.996], [3.059, 9.998, 19.388], [6.562, 7.069, 24.602], [10.064, 4.258, 24.656], [1.398, 0.811, 18.95], [3.066, 0.449, 23.136], [10.154, 9.992, 19.268], [6.563, 1.82, 24.605], [6.563, 5.699, 23.132], [10.068, 0.672, 20.96], [9.977, 6.137, 20.954], [8.349, 7.452, 20.553], [4.872, 2.148, 20.542], [8.313, 9.836, 22.845], [6.564, 0.449, 23.135], [10.064, 9.507, 24.656], [6.564, 4.261, 24.659], [8.536, 2.305, 20.619], [4.811, 7.11, 22.646], [10.136, 8.564, 20.685], [6.64, 5.978, 20.955], [4.654, 8.739, 18.987], [8.311, 3.732, 19.04], [4.813, 4.584, 22.845], [4.813, 8.361, 24.232], [1.204, 8.034, 15.545], [9.501, 5.294, 16.543], [8.314, 3.113, 24.233], [6.386, 9.943, 19.251], [6.411, 4.753, 19.318], [4.814, 9.834, 22.846], [3.0, 5.913, 20.985], [3.075, 4.656, 19.267], [4.723, 7.367, 20.544], [10.065, 0.449, 23.133], [1.317, 9.835, 22.846], [3.064, 5.698, 23.132], [8.313, 4.585, 22.844], [6.688, 0.752, 20.862], [6.99, 1.349, 17.867], [6.604, 3.29, 20.751], [1.352, 8.752, 18.795], [8.566, 9.458, 15.137], [10.064, 1.817, 24.605], [1.312, 7.11, 22.648], [3.029, 3.259, 20.761], [6.5, 7.837, 13.822], [6.318, 9.292, 17.206], [1.69, 5.465, 14.44], [1.967, 7.355, 17.277], [4.712, 0.733, 19.157], [6.552, 6.364, 11.97], [10.095, 7.807, 13.839], [10.224, 9.354, 15.441], [2.598, 4.153, 15.441], [6.844, 4.08, 17.102], [7.398, 6.913, 15.547], [3.969, 7.419, 16.624], [3.952, 3.551, 14.662], [5.144, 9.195, 14.762], [3.045, 4.846, 16.987], [6.493, 8.476, 20.692], [3.425, 10.122, 17.037], [1.154, 7.046, 13.519], [9.615, 7.971, 16.983], [1.633, 6.137, 18.841], [4.708, 9.037, 16.482], [1.411, 3.324, 18.689], [10.165, 3.257, 20.994], [5.0, 6.339, 13.865], [8.484, 6.605, 16.905], [7.955, 2.749, 17.498], [1.582, 2.728, 15.829], [4.554, 9.155, 11.599], [8.322, 9.257, 19.113]]}, "run_times": ["melt and quench of 2 cells with the learned potential PET-MAD, 64 runs (173 atoms): 3,303 to 6,552 s each on 4 vCPUs (AMD EPYC).", "r²SCAN relaxation, 128 runs (173 atoms): 122 to 1,024 s each on 16 vCPUs (AMD EPYC, Intel Xeon).", "HSE06 single point, 3 runs (173 atoms): 577 to 1,211 s each on 16 vCPUs (AMD EPYC, Intel Xeon)."]}